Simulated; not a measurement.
{"formula": "Ba2MgGe2O7", "space_group": "P-42_1m", "property": "point defect", "of": {"defect": "Ge on Mg's site"}, "method": {"name": "HSE06 supercell at one k-point, with the atoms held where r²SCAN left them after a search in PBEsol, and corrected for its size", "program": "VASP 6.6.1, with our DFT code for the band gap and the permittivities, and pydefect 0.10.1 for the correction"}, "notes": ["Charges from +2 to 0 were calculated, in a supercell of 48 atoms whose images lie 10.1 Å apart. There, at one mean-value k-point, away from Γ, VASP relaxed eleven defect structures with PBEsol, and then, with r²SCAN, the best at each charge that the defect held. A relaxation stops, often at its first step in the second functional, once it is predicted to gain under 4 meV more in the first or 8 meV in the second, and that gain is counted. One that runs out of steps may have up to 50 meV left. The size correction (after Kumagai and Oba) uses a static permittivity of 7.7 to 8.9 by axis.", "Only the nearest neighbours are listed, so longer bonds may be left out.", "The remaining notes are on the crystal's structure and ground state.", "The gap in r²SCAN is typically 20 to 30% too narrow, by our tests."], "caution": "Some of these results are doubtful; see the notes after them.", "structure": {"cell": {"a": 8.388, "c": 5.562}, "sites": [["Ba", "4e", 0.1651, 0.6651, 0.4911], ["Mg", "2a", 0, 0, 0], ["Ge", "4e", 0.3589, 0.8589, 0.0421], ["O", "2c", 0, 0.5, 0.8394], ["O", "4e", 0.3612, 0.8612, 0.7315], ["O", "8f", 0.0792, 0.1829, 0.8142]], "relaxed_in": "r²SCAN", "starting_structure": "a calculated one from the Materials Project"}, "values": {"host_band_gap_eV": 5.52, "stable_charges": [2, 0], "further_charges_may_be_stable": true, "transition_levels": [{"charges": "+2/0", "above_valence_band_eV": 3.8, "below_conduction_band_eV": 1.71}]}, "ground_state": {"method": "r²SCAN", "program": "our DFT code", "energy_above_hull_meV_per_atom": 0, "magnetic_order": "none"}, "notes_on_the_results": {"notes": ["VASP then ran HSE06 on three of the defect's structures and on the perfect cell, with the atoms held. Those are the states that were stable in r²SCAN or might become so, and the hybrid hasn't tested any other charge. The valence-band top is the perfect cell's highest level, moved by r²SCAN's step from its k-point to the true top, and the gap of 5.5 eV is HSE06's by our DFT code.", "As the Fermi level rises through the gap, the defect's charge goes from +2 to 0. (+2/0) lies 3.80 eV above the valence-band top and 1.71 eV below the conduction-band bottom. It takes more than one electron at once (negative U), and there the charge +1 lies 0.49 eV higher. No negative state was found to be stable in the gap.", "Counting from the valence-band top, the study from r²SCAN's energies, in the same gap, has (+2/0) at 3.71 eV.", "At a charge of +2, it has 4 O at 1.79 Å, where Mg had 4 O at 1.97 Å. At a charge of 0, it has 4 O at 1.97 to 2.12 Å, where Mg had 4 O at 1.97 Å, and lies 0.6 Å off the site, and one O atom has moved 1.3 Å off its site.", "No run was made at a negative charge, since the search stops where PBEsol shows no level of the defect's own for more electrons, so such a state isn't ruled out.", "HSE06 often makes so wide a gap too narrow, by a few tenths of an eV or, in the widest, by over 2 eV, so levels may lie further from one edge or both than is given, and one just inside the true gap may be missed."], "on_the_method": {"known_error": "This sort of defect wasn't checked systematically, but donors' levels deeper than 0.1 eV were 0.3 eV from measured ones on average, and anion vacancies' 0.5 eV."}}, "run_times": {"this_property": ["Our DFT code, r²SCAN single point (24 atoms, 24 k-points): 16 s on 4 vCPUs (AMD EPYC).", "Our DFT code, HSE06 single point with band energies (24 atoms, 16 k-points, bands at 1 k-point): 65 s on 16 vCPUs (AMD EPYC).", "Our DFT code, r²SCAN single point with band energies (24 atoms, 54 k-points, bands at 4 k-points): 25 s on 4 vCPUs (AMD EPYC).", "Our DFT code, r²SCAN DFPT Γ-point phonons, permittivity and Born charges with their ground state (24 atoms, 24 k-points, further k-points of its own for the field's response): 76 s on 16 vCPUs (AMD EPYC).", "pydefect, finite-size charge corrections, 11 runs: 2 to 3 s each on 4 vCPUs (AMD EPYC), summing to 24 s.", "Its runs, timed or not, include those on the perfect crystal, and the semilocal search for the defect's structures."]}}